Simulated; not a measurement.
{"title": "Bi in place of As, by its depth in GaAs(001)-c(4×4)β", "sort": "surface segregation", "process": "epitaxy on GaAs from the vapour, or its doping, pretreatment or contamination", "equation": "Bi (deep) + As (shallow) → Bi (shallow) + As (deep)", "surface": "GaAs(001)-c(4×4)β: blocks of three As dimers on a whole layer of As. It is clean.", "series": [{"series": "surface segregation, as the dopant changes (its sublattice: anion sites; crystal: GaAs; face: (001)-c(4×4)β; cover: none)", "what_changes": "the dopant", "here": "Bi"}, {"series": "surface segregation, as the face changes (dopant: Bi; its sublattice: anion sites; crystal: GaAs; cover: none)", "what_changes": "the face", "here": "(001)-c(4×4)β"}], "method": {"slab": "The slab has 14 atomic layers, and was built at the bulk's r²SCAN+rVV10 lattice constants. Its lowest two layers are held, as is the underside's ending of H on three dangling bonds in four. The top's reconstruction and cover were chosen, and weren't tested against others. The dopant was relaxed from the lattice's sites. No other form, such as an interstitial, was searched for. For this record DFT relaxed all but the 28 held atoms of the slab's 122 (BiGa₄₈As₆₁H₁₂), in a periodic cell of 11.30 by 11.30 Å at 90° (1.28 nm²) that is 32.5 Å high.", "dft": "Plane-wave PAW DFT in our DFT code, with a cutoff of 510 eV (around which the plane waves fade out), a 2×2 mesh of k-points shifted from Γ by 0.5 and 0.5 of a step, Gaussian smearing of 0.02 eV and a dipole correction. Structures were converged on r²SCAN+rVV10's own forces, to 0.03 eV/Å unless a doubt says otherwise, by our optimiser, in which a learned potential only chooses the next point. Each energy is then a single point with a search for lower electronic states, magnetic ones included. The values in HSE06-D3(BJ), rev-vdW-DF2, RPBE and ωB97M-V are such single points on r²SCAN+rVV10's structures, and not those methods' own minima or saddles. RPBE has no dispersion term, so can put a state that dispersion binds, as it does a large adsorbed molecule, far too high.", "search": "Each slab was relaxed by DFT from the built lattice, with no search for rebuilt forms, so a lower form may exist."}, "known_errors": ["This sort of step missed our check against measurements. Against 6 measured segregation enthalpies on Si(001) and Ge(001), r²SCAN+rVV10 was off by 0.29 eV on average (53% of their mean size), and too low in 4. On the same structures the error was 0.30 eV (53%) in HSE06-D3(BJ), 0.26 eV (47%) in rev-vdW-DF2, 0.28 eV (51%) in RPBE. Of 9 differences over 0.3 eV between those cases, r²SCAN+rVV10 had the right sign in 8, and was off by 0.39 eV (72%) on average. The references are all one laboratory's, from growth that may not have reached equilibrium, and no compound was checked.", "On our structures, mostly of non-metals, VASP's single points repeated 133 of r²SCAN+rVV10's barriers to 0.008 eV on average (1% of their mean size), and 159 reaction energies to 0.012 eV (1%). A finer k-mesh moved such values by under 0.01 eV on average (under 1%), and by 0.17 eV at most.", "Segregation energies can depend more on the k-mesh than that average, where the dopant gives a carrier. A dopant can also give its carrier to the surface's own states, and its energy then needn't have levelled off by the deep reference's layer.", "Energies are electronic ones, extrapolated to no smearing, with no zero-point, thermal or entropy terms and no spin–orbit coupling. They hold for this slab and coverage, and the slab's size wasn't varied for this case."], "values": [{"quantity": "segregation energy to the top atomic layer", "definition": "The neutral slab's energy with the Bi atom there, less that with it in the eighth atomic layer, so it's negative where the shallower site is favoured. There is one Bi atom to 128 Å² of the face, so neither state is the dilute bulk's. Where a layer has several such sites, the lowest counts.", "eV": {"r²SCAN+rVV10": -1.5, "HSE06-D3(BJ)": -1.41, "rev-vdW-DF2": -1.35, "RPBE": -1.4, "ωB97M-V": -1.45}, "agreement": "The slab's 4 methods with dispersion agree on the sign, and span 0.15 eV, or 10% of r²SCAN+rVV10's value. RPBE, without dispersion, has the same sign as r²SCAN+rVV10."}, {"quantity": "segregation energy to the second atomic layer (a fourfold site next to two anions)", "definition": "As for the value before, at this site.", "eV": {"r²SCAN+rVV10": -0.65, "HSE06-D3(BJ)": -0.56, "rev-vdW-DF2": -0.59, "RPBE": -0.62, "ωB97M-V": -0.57}, "agreement": "The slab's 4 methods with dispersion agree on the sign, and span 0.09 eV, or 14% of r²SCAN+rVV10's value. RPBE, without dispersion, has the same sign as r²SCAN+rVV10."}, {"quantity": "segregation energy to the second atomic layer (a threefold site next to one anion)", "definition": "As for the value before, at this site.", "eV": {"r²SCAN+rVV10": -1.03, "HSE06-D3(BJ)": -0.98, "rev-vdW-DF2": -0.96, "RPBE": -0.98, "ωB97M-V": -1.01}, "agreement": "The slab's 4 methods with dispersion agree on the sign, and span 0.07 eV, or 7% of r²SCAN+rVV10's value. RPBE, without dispersion, has the same sign as r²SCAN+rVV10."}, {"quantity": "segregation energy to the fourth atomic layer", "definition": "As for the value before, at this site.", "eV": {"r²SCAN+rVV10": -0.28, "HSE06-D3(BJ)": -0.27, "rev-vdW-DF2": -0.24, "RPBE": -0.25, "ωB97M-V": -0.28}, "agreement": "The slab's 4 methods with dispersion agree on the sign, and span 0.04 eV, or 14% of r²SCAN+rVV10's value. RPBE, without dispersion, has the same sign as r²SCAN+rVV10."}, {"quantity": "segregation energy to the sixth atomic layer", "definition": "As for the value before, at this site.", "eV": {"r²SCAN+rVV10": 0.04, "HSE06-D3(BJ)": 0.05, "rev-vdW-DF2": 0.03, "RPBE": 0.03, "ωB97M-V": 0.05}, "agreement": "The slab's 4 methods with dispersion agree on the sign, and span 0.02 eV."}], "states": {"about": "All of these are r²SCAN+rVV10's, unless a key names another method. An atom's number is its place in the cell, and a bonded neighbour is any atom within about 1.3 times the sum of the covalent radii, which at a saddle can be a mere contact. Bader's charges are left out where their basins were doubtful, and on a slab with covalent bonds between like atoms, where their signs can mislead. Löwdin's are on another scale, and are too positive by the electrons that their orbitals miss, as their mean shows. A slab's gap and edges are those of the whole thin slab at its k-points, surface states and underside included, so they aren't the material's own. Those points omit Γ, so they can overstate even the slab's gap, and serve only to compare states. The dipole is the whole cell's, and is positive where its positive end is on top.", "each": [{"state": "Bi in the top atomic layer", "formula": "BiGa₄₈As₆₁H₁₂", "forms_relaxed_by_dft": 2, "bonded_neighbours_Å": {"Bi4": "As11 2.75, As10 2.75, As6 2.84"}, "loewdin_charges_e": {"Bi4": 0.39, "mean of all atoms": 0.02}, "gap_eV": {"r²SCAN+rVV10": 1.25, "HSE06-D3(BJ)": 1.67}, "band_edges_from_the_vacuum_eV": {"r²SCAN+rVV10": {"highest_filled": -5.07, "lowest_empty": -3.82}, "HSE06-D3(BJ)": {"highest_filled": -5.27, "lowest_empty": -3.6}}, "dipole_e_Å": -0.25, "positions_Å": "Bi4 6.08 6.08 25.49; As6 8.08 8.08 25.24; As10 7.12 4.20 23.77; As11 4.21 7.12 23.77"}, {"state": "Bi in the second atomic layer (a fourfold site next to two anions)", "formula": "BiGa₄₈As₆₁H₁₂", "forms_relaxed_by_dft": 1, "bonded_neighbours_Å": {"Bi10": "Ga20 2.66, Ga18 2.83, As2 2.73, As4 2.76"}, "loewdin_charges_e": {"Bi10": 0.36, "mean of all atoms": 0.03}, "gap_eV": {"r²SCAN+rVV10": 1.21, "HSE06-D3(BJ)": 1.62}, "band_edges_from_the_vacuum_eV": {"r²SCAN+rVV10": {"highest_filled": -5.32, "lowest_empty": -4.11}, "HSE06-D3(BJ)": {"highest_filled": -5.52, "lowest_empty": -3.9}}, "dipole_e_Å": -0.42, "positions_Å": "As2 9.10 3.31 25.48; As4 6.04 6.36 25.40; Bi10 7.01 4.20 23.97; Ga18 5.33 2.41 22.56; Ga20 8.45 5.62 22.24"}, {"state": "Bi in the second atomic layer (a threefold site next to one anion)", "formula": "BiGa₄₈As₆₁H₁₂", "forms_relaxed_by_dft": 1, "bonded_neighbours_Å": {"Bi7": "Ga18 2.71, Ga15 2.73, As1 2.80"}, "loewdin_charges_e": {"Bi7": 0.2, "mean of all atoms": 0.02}, "gap_eV": {"r²SCAN+rVV10": 1.22, "HSE06-D3(BJ)": 1.63}, "band_edges_from_the_vacuum_eV": {"r²SCAN+rVV10": {"highest_filled": -5.25, "lowest_empty": -4.03}, "HSE06-D3(BJ)": {"highest_filled": -5.45, "lowest_empty": -3.82}}, "dipole_e_Å": -0.38, "positions_Å": "As1 5.25 -0.93 25.45; Bi7 4.00 1.40 24.53; Ga15 2.71 -0.07 22.63; Ga18 5.53 2.64 22.66"}, {"state": "Bi in the fourth atomic layer", "formula": "BiGa₄₈As₆₁H₁₂", "forms_relaxed_by_dft": 5, "bonded_neighbours_Å": {"Bi25": "Ga33 2.66, Ga19 2.69, Ga18 2.69, Ga36 2.69"}, "loewdin_charges_e": {"Bi25": 0.18, "mean of all atoms": 0.03}, "gap_eV": {"r²SCAN+rVV10": 1.26, "HSE06-D3(BJ)": 1.68}, "band_edges_from_the_vacuum_eV": {"r²SCAN+rVV10": {"highest_filled": -5.3, "lowest_empty": -4.04}, "HSE06-D3(BJ)": {"highest_filled": -5.5, "lowest_empty": -3.81}}, "dipole_e_Å": -0.42, "positions_Å": "Ga18 5.61 2.44 22.82; Ga19 2.44 5.61 22.82; Bi25 4.16 4.16 21.35; Ga33 2.69 2.68 19.69; Ga36 5.60 5.61 19.61"}, {"state": "Bi in the sixth atomic layer", "formula": "BiGa₄₈As₆₁H₁₂", "forms_relaxed_by_dft": 2, "bonded_neighbours_Å": {"Bi39": "Ga50 2.63, Ga32 2.63, Ga47 2.64, Ga33 2.65"}, "loewdin_charges_e": {"Bi39": 0.2, "mean of all atoms": 0.03}, "gap_eV": {"r²SCAN+rVV10": 1.24, "HSE06-D3(BJ)": 1.65}, "band_edges_from_the_vacuum_eV": {"r²SCAN+rVV10": {"highest_filled": -5.29, "lowest_empty": -4.05}, "HSE06-D3(BJ)": {"highest_filled": -5.48, "lowest_empty": -3.83}}, "dipole_e_Å": -0.42, "positions_Å": "Ga32 5.71 -0.13 19.83; Ga33 2.66 2.88 19.92; Bi39 4.18 1.40 18.33; Ga47 2.66 -0.16 16.84; Ga50 5.70 2.87 16.75"}, {"state": "Bi in the eighth atomic layer", "formula": "BiGa₄₈As₆₁H₁₂", "forms_relaxed_by_dft": 5, "bonded_neighbours_Å": {"Bi58": "Ga66 2.64, Ga67 2.64, Ga49 2.64, Ga52 2.64"}, "loewdin_charges_e": {"Bi58": 0.2, "mean of all atoms": 0.03}, "gap_eV": {"r²SCAN+rVV10": 1.22, "HSE06-D3(BJ)": 1.64}, "band_edges_from_the_vacuum_eV": {"r²SCAN+rVV10": {"highest_filled": -5.27, "lowest_empty": -4.05}, "HSE06-D3(BJ)": {"highest_filled": -5.47, "lowest_empty": -3.83}}, "dipole_e_Å": -0.42, "positions_Å": "Ga49 11.36 2.66 17.06; Ga52 8.29 5.71 17.08; Bi58 9.82 4.19 15.55; Ga66 8.33 2.67 13.98; Ga67 11.32 5.70 13.98"}]}, "run_times": ["r²SCAN+rVV10 relaxation in our DFT code, with the learned potential PET-MAD choosing the steps, 16 runs (122 atoms): 152 to 492 s each on 16 vCPUs (AMD EPYC, Intel Xeon).", "r²SCAN+rVV10 single point in our DFT code, with a search for lower electronic states, 16 runs (122 atoms): 296 to 568 s each on 16 vCPUs (AMD EPYC, Intel Xeon, Intel Xeon 6975P-C, Intel Xeon Platinum 8488C).", "rev-vdW-DF2 single point in our DFT code, with a search for lower electronic states, 6 runs (122 atoms): 231 to 978 s each on 16 vCPUs (AMD EPYC, Intel Xeon, Intel Xeon 6975P-C).", "RPBE single point in our DFT code, with a search for lower electronic states, 6 runs (122 atoms): 187 to 737 s each on 16 vCPUs (AMD EPYC, AMD EPYC 9755, Intel Xeon).", "HSE06-D3(BJ) single point in our DFT code, with a search for lower electronic states, 6 runs (122 atoms): 37 to 42 s each on one H100.", "ωB97M-V single point in our DFT code, with a search for lower electronic states, 6 runs (122 atoms): 97 to 105 s each on one H100."]}